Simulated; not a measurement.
{"formula": "HoMnO3", "space_group": "P6_3cm", "property": "relaxed structure and ground state", "method": {"name": "AM05", "program": "VASP 6.6.1", "in_general": "The crystal is relaxed with density functional theory in VASP, a plane-wave PAW code, using AM05, a GGA functional, with spin. DFT starts from a learned potential's guess (PET-MAD or PET-OMat) where that lies near the starting structure, and from the starting structure too where the guess goes far. A few collinear magnetic orders are tried wherever a moment survives, and the relaxation keeps the starting symmetry unless such an order lowers it. All this is at 0 K, for perfectly ordered crystals, without zero-point energy, spin–orbit coupling, a Hubbard U or long-range dispersion forces. VASP gives the energies, forces and stresses, and our own optimiser moves the atoms and the cell, with the stress corrected for the finite cutoff.", "caveats": ["Holding 4f in the core can leave false steps in formation energy against La and Lu, which keep it in the valence. We haven't measured them in AM05. A frozen 4f shell overstates the lanthanides' contraction. In our r²SCAN tests against measured cells, insulators' volumes were typically 2% too large with Pr or Nd and 1 to 2% too small with Dy to Tm, against 0.5% too large with Y, La or Lu.", "Our PAW files hold the 4f electrons of Ho in the core, as those of a trivalent ion, so its 4f moments and levels are left out unless a method treats that shell by name."]}, "notes": ["Ho is calculated as trivalent, with its 4f electrons held in the core, so their moment and levels are left out.", "Holding 4f in the core can leave false steps in formation energy against La and Lu, which keep it in the valence. We haven't measured them in AM05. A frozen 4f shell overstates the lanthanides' contraction. In our r²SCAN tests against measured cells, insulators' volumes were typically 2% too large with Pr or Nd and 1 to 2% too small with Dy to Tm, against 0.5% too large with Y, La or Lu."], "structure": {"cell": {"a": 6.042, "c": 11.378}, "sites": [["Ho", "2a", 0, 0, 0], ["Ho", "4b", "1/3", "2/3", 0.0491], ["Mn", "6c", 0.3338, 0, 0.2781], ["O", "2a", 0, 0, 0.3008], ["O", "4b", "1/3", "2/3", 0.2584], ["O", "6c", 0.3042, 0, 0.115], ["O", "6c", 0.3614, 0, 0.441]], "relaxed_in": "AM05", "starting_structure": "a measured one from the Crystallography Open Database", "before_relaxation": {"space_group": "P6_3cm", "cell": {"a": 6.141, "c": 11.412}, "sites": [["Ho", "2a", 0, 0, 0], ["Ho", "4b", "1/3", "2/3", 0.0425], ["Mn", "6c", 0.3224, 0, 0.2731], ["O", "2a", 0, 0, 0.2968], ["O", "4b", "1/3", "2/3", 0.2561], ["O", "6c", 0.3054, 0, 0.1131], ["O", "6c", 0.3567, 0, 0.4405]]}}, "values": {"volume_Å3_per_atom": 11.99, "density_g_per_cm3": 7.42, "band_gap_eV": 0.56, "least_direct_gap_eV": 0.57, "magnetic_order_without_4f_moments": "antiferromagnetic", "net_spin_moment_without_4f_moments_μB_per_formula_unit": 0.0, "largest_atomic_spin_moment_without_4f_moments_μB": 3.01}, "measured": ["Measured at an unlisted temperature: a = 6.141 Å and c = 11.412 Å (Muñoz et al., Chemistry of Materials 13, 1497, 2001; COD 4002323). The relaxed volume is 3.5% smaller. In the measured cell, the relaxed fractional coordinates put every atom within 0.08 Å of its measured place."], "notes_on_the_results": {"notes": ["Relaxed HoMnO₃: space group P6_3cm, 30 atoms in the primitive cell, 11.99 Å³ per atom, 7.42 g/cm³", "Neighbours: Ho1 and Ho2 have 7 O at 2.24 to 2.38 Å. Mn has 5 O (2 at 1.86, 2 at 2.02 and 1 at 2.03 Å) [MnO₅ trigonal bipyramid]. O1 and O2 have 3 Mn at 2.02 to 2.03 Å and 1 Ho at 2.27 to 2.38 Å. O3 and O4 have 1 Mn at 1.86 Å and 3 Ho at 2.24 to 2.29 Å. The shortest Ho–Mn distance is 3.23 Å, Mn–Mn 3.49 Å and Ho–Ho 3.49 Å.", "Elemental O couldn't be calculated in AM05, so there is no formation energy.", "Magnetism: undecided, since the lowest states are too close to rank with confidence. One has a net moment of 1.3 μB per formula unit, and the results here are for another, which is antiferromagnetic, with no net moment. Spins are opposed in 2/3 of the Mn–Mn pairs at 3.49 Å. The moments within atomic spheres, whose radii are about 0.4 of each atom's shortest bond and so grow with it, are Mn ±3.01 and ±2.89; O4 ±0.03 μB. Ho's 4f moment is left out, since its 4f electrons are held in the core.", "This is the lowest state found from 11 collinear starts. On the structure relaxed from parallel spins, rougher runs with fewer k-points give the states these energies in meV per Mn, by the share of Mn–Mn pairs that are opposed: this order (2/3 at 3.52 Å and 5/9 at 6.02 Å), −69; 2/3 at 3.52 Å and 4/9 at 6.02 Å, −69; 2/3 at 3.52 Å and 2/3 at 6.02 Å, −64; 4/9 at 3.52 Å and 7/9 at 6.02 Å, −42; parallel, 0. With each relaxed and with the full k-points, this state lies 76 meV per Mn below parallel spins. The list leaves out further states, from −37 up. In the list, the state at 0 is a metal.", "Band gap (AM05): 0.56 eV, indirect, from a point near k = (0.33, 0, 0.42) to Γ. The least direct gap is 0.57 eV, at Γ. Here k is in the reciprocal axes of the conventional cell."]}, "run_times": {"this_calculation": ["The learned potential PET-OMat, first guess at the structure, which DFT may not use (30 atoms): 8 s on 4 vCPUs (AMD EPYC).", "VASP, AM05 single point, 19 runs (spin-polarised): from 3.0 min (30 atoms, 75 k-points, light settings) to 6.5 h (60 atoms, 50 k-points, light settings) on 32 vCPUs, summing to 10 h.", "The learned potential PET-OMat, finite-difference Hessian to precondition DFT's relaxation, 4 runs: from 9 s (30 atoms) to 17 s (60 atoms) on 4 vCPUs (AMD EPYC), summing to 55 s.", "VASP, AM05 relaxation, 4 runs (spin-polarised, 4 steps): from 14 min (30 atoms, 32 k-points) to 57 min (60 atoms, 16 k-points) on 32 vCPUs (AMD EPYC), summing to 1.7 h.", "VASP, AM05 single point with band energies (30 atoms, 108 k-points, bands at 261 k-points, spin-polarised): 82 min on 32 vCPUs (AMD EPYC).", "Together these used 425 vCPU-hours."]}}